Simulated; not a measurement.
{"formula": "Cs2LiYCl6", "space_group": "Fm-3m", "property": "large polarons", "method": {"name": "r²SCAN+rVV10, by Fröhlich's model and Feynman's solution of it, from the band masses, the Born charges and the vibrations at Γ, with the response to a field in r²SCAN", "program": "dft", "known_error": "In our tests on six simple semiconductors and halides, the electrons' coupling lay within 20% of the value that follows from measurements in five (listed by Devreese, arXiv:cond-mat/0004497) and was half of it in CuCl (whose measured phonon we took from memory), and holes, edges of d or f bands and compounds of Pb, Bi or Po weren't tested."}, "notes": ["Masses are in electron masses, at the polar phonons' energy from each band edge, and α is the Fröhlich coupling. The model leaves out short-range forces, which can trap a carrier whatever its α.", "The remaining notes are on the crystal's structure and ground state.", "The gap of a halide in r²SCAN+rVV10 is typically 25 to 35% too narrow, by our tests."], "caution": "Some of these results are doubtful; see the notes after them.", "structure": {"cell": {"a": 10.387}, "sites": [["Cs", "8c", 0.25, 0.25, 0.25], ["Li", "4a", 0, 0, 0], ["Y", "4b", 0.5, 0.5, 0.5], ["Cl", "24e", 0.2474, 0, 0]], "relaxed_in": "r²SCAN+rVV10", "starting_structure": "a measured one from the Crystallography Open Database"}, "values": {"electron_frohlich_coupling": 6.11, "electron_polaron_binding_meV": null, "electron_polaron_mass_m_e": null, "hole_frohlich_coupling": 7.46, "hole_polaron_binding_meV": null, "hole_polaron_mass_m_e": null, "mean_longitudinal_polar_phonon_meV": 29}, "ground_state": {"method": "r²SCAN+rVV10", "program": "dft", "energy_above_hull_meV_per_atom": 0, "magnetic_order": "none"}, "notes_on_the_results": {"notes": ["ε∞ is 2.87 and ε₀ is 8.34, and 1/ε∞ − 1/ε₀, as a mean over directions, is 0.229. The longitudinal polar modes that screen most lie between 19 and 38 meV.", "Electrons, at Γ: the conductivity mass is 1.5, and α uses ⟨√m⟩² = 1.5, over 3 bands. Summed over the polar modes, α is 6.11, and with a mean phonon of 29 meV the length √(ħ/2mω) is 9.4 Å. The polaron is bound by 201 meV, and its mass is 12. The bands' mixing, which is left out, would make the polaron heavier. By direction and band, the masses run from about 0.95 to 4.2 or more, so one mass stands for them only roughly. The polaron's binding and mass count as no value, since so strongly coupled a carrier may well trap itself and hop, which a large polaron's model doesn't describe.", "Holes, at Γ: the conductivity mass is 1.9, and α uses ⟨√m⟩² = 2.2, over 3 bands. Summed over the polar modes, α is 7.46, and with a mean phonon of 29 meV the length √(ħ/2mω) is 7.7 Å. The polaron is bound by 259 meV, and its mass is 62. The bands' mixing, which is left out, would make the polaron heavier. By direction and band, the masses run from about 1.0 to 23 or more, so one mass stands for them only roughly. The polaron's binding and mass count as no value, since so strongly coupled a carrier may well trap itself and hop, which a large polaron's model doesn't describe."]}, "run_times": {"this_property": ["r²SCAN+rVV10 finite-difference Γ-point phonons with their ground state (10 atoms, 3×3×3 k-mesh): 22 s on 16 vCPUs (Intel Xeon).", "r²SCAN DFPT permittivity and Born charges with their ground state (10 atoms, 3×3×3 k-mesh, further k-points of its own for the field's response): 18 s on 4 vCPUs (AMD EPYC).", "r²SCAN+rVV10 single point with band energies (10 atoms, 3×3×3 k-mesh, bands at 49 k-points): 20 s on 4 vCPUs (Intel Xeon).", "Together these used 8.4 vCPU-minutes."]}}